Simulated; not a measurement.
{"formula": "Li2HfSe2S", "space_group": "Immm", "property": "spin–orbit splittings at the band edges", "method": {"name": "r²SCAN with spin–orbit coupling", "program": "dft", "known_error": "In our tests on 11 semiconductors with no atom heavier than tellurium, r²SCAN's split-off energies were typically 5% under the measured ones (in Carrier and Wei, arXiv:cond-mat/0403409), while its gaps are usually too narrow, and its spin splittings have had only one test against measurement (Sakano et al., arXiv:1205.3005)."}, "notes": ["The bands, and so the gap, were made self-consistent with spin–orbit coupling, with no atom moved.", "The crystal has an inversion, which with time reversal keeps every level twofold, so no band's spins are split.", "Coordinates of k are in the reciprocal axes of the conventional cell.", "The remaining notes are on the crystal's structure and ground state.", "The gap in r²SCAN is typically 20 to 30% too narrow, by our tests.", "With spin–orbit coupling a gap in r²SCAN is usually too narrow, so it needn't be nearer the real one than the gap without."], "caution": "Some of these results are doubtful; see the notes after them.", "structure": {"cell": {"a": 3.795, "b": 5.167, "c": 11.915}, "sites": [["Li", "4i", 0, 0, 0.3557], ["Hf", "2a", 0, 0, 0], ["Se", "4j", 0.5, 0, 0.1573], ["S", "2d", 0.5, 0, 0.5]], "relaxed_in": "r²SCAN", "starting_structure": "a calculated one, made by putting other elements into a structure from the Materials Project or the Crystallography Open Database and relaxing it with the learned potential PET-OMat"}, "values": {"r²SCAN_gap_without_the_coupling_eV": 1.2, "r²SCAN_gap_with_the_coupling_eV": 1.1, "valence_top_at": "Γ", "conduction_bottom_at": "zone-boundary point k = (0.5, 0, 0.5)", "valence_spin_splitting_meV": 0, "valence_spin_splitting_coefficient_α_eV_Å": 0, "conduction_spin_splitting_meV": 0, "conduction_spin_splitting_coefficient_α_eV_Å": 0}, "ground_state": {"method": "r²SCAN", "program": "dft", "energy_above_hull_meV_per_atom": 32, "magnetic_order": "none"}, "notes_on_the_results": {"notes": ["Without the coupling, the valence edge at Γ has three levels within 426 meV. With it, the second pair of levels there lies 242 meV lower than the first, and the third 633 meV lower. The closest fit to one threefold level has a split-off energy of 400 meV. That doesn't count as a value, since levels so far apart may be unrelated, and fit by chance.", "Without the coupling, the conduction edge isn't a threefold level that lies clear of the other bands, so it gets no split-off energy.", "The remaining notes are on the crystal's structure and ground state.", "The crystal's relaxation began in space group C2/m with 6 atoms in the primitive cell, and ended within 0.03 Å of the higher symmetry of space group Immm."]}, "run_times": {"this_property": ["r²SCAN+SOC single point with band energies (6 atoms, 75 k-points, with a search for the band edges over many further k-points): 17 s on 16 vCPUs (Intel Xeon)."]}}